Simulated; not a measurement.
{"material": "amorphous Zn₇₄Sn₁₄Mg₁₂ oxide", "family": "amorphous oxide semiconductors", "design": {"base": "Zn", "second": "Mg", "second_percent": 12, "third": "Sn", "third_percent": 14, "fourth": null, "fourth_percent": 0}, "nominal_atomic_percent": {"Mg": 5.61, "O": 53.27, "Sn": 6.54, "Zn": 34.58}, "method": "One cell of this glass, which learned potentials quenched from the melt and DFT then relaxed. One cell's values scatter about the glass's. Springs kept the hot anions from pairing. So fast a quench leaves more disorder than a real glass has, and the composition may really crystallise or unmix. VASP then calculated the cells in r²SCAN+rVV10 at one k-point, without spin. A cell counts as relaxed if no force is over 0.15 eV/Å. A learned potential proposes how the ions follow a strain or a field, and directions in which it slides are pinned. That can leave one cell's modulus a fifth too high. The moduli are Voigt's averages, an upper bound. Neighbours are counted within 1.32 times the cation's usual distance to its three nearest anions, and their means are over the cations. The mean bond length averages each kind of bond's median. The formation energy is from the elements' crystals and molecules, whose runs had their own cutoff and k-meshes, with no correction. The electrons' responses are plain r²SCAN's. The spectrum is of independent electrons on a finer mesh, with the empty bands raised by HSE06's shift. Tauc's line is fitted where α is 30,000 to 200,000 per cm, and no gap is given where it ends well below the cells' lowest transitions. The index is at 633 nm, from ε∞ in a finite field, with that spectrum's dispersion.", "check_against_measurements": {"summary": "Against measurements on dense films and bulk glasses of oxides and oxynitrides, this method's mean error, and its root-mean-square error in a change, were: density 1% low and 5% (45 cases); Young's modulus 18% low and 21% (29 cases); index 1% high and 3% (34 cases); dielectric constant κ 3% low and 37% (76 cases); Tauc gap 13% low and 23% (31 cases, and 1 with no value). Over amorphous materials of all sorts, they were 1% high and 2% for 50 bond lengths, and 1% high and 13% for 53 coordination numbers. No formation energy or thermal conductivity was compared.", "properties": {"density": {"bar": "met", "least_change_taken_as_resolved": "12%"}, "Young's modulus": {"bar": "missed, with an error in a change of 21% (23% among films), against a bar of 11% and 64% for predicting no change", "least_change_taken_as_resolved": "26%"}, "refractive index": {"bar": "missed, with an error in a change of 4.1% among films, against a bar of 3.5% and 19% for predicting no change", "least_change_taken_as_resolved": "7%"}, "dielectric constant κ": {"bar": "missed, with an error in a change of 37% (45% among films), against a bar of 15% and 90% for predicting no change", "least_change_taken_as_resolved": "57%"}, "mean bond length": {"bar": "missed, with an error in a change of 2.7% among films, against a bar of 2% and 22% for predicting no change", "least_change_taken_as_resolved": "4%"}, "mean coordination number": {"bar": "missed, with an error in a change of 13% (15% among films), against a bar of 10% and 69% for predicting no change", "least_change_taken_as_resolved": "17%"}}}, "atoms_in_the_cell": {"Mg": 5, "O": 53, "Sn": 7, "Zn": 34}, "density_g_per_cm3": 5.478, "youngs_modulus_gpa": 100.183, "mean_coordination": 4.478, "mean_bond_length_angstrom": 2.003, "formation_energy_ev_per_atom": -1.713, "bulk_modulus_gpa": 103.62, "shear_modulus_gpa": 37.414, "failures": [], "structure_from_the_learned_potential": {"cubic_cell_side_angstrom": 10.728, "positions_angstrom": {"Mg": [[8.574, 9.183, 8.288], [4.965, 0.493, 4.446], [2.031, 9.419, 8.955], [2.117, 5.773, 2.764], [7.249, 10.401, 2.578]], "O": [[6.392, 7.509, 6.135], [8.686, 10.486, 6.845], [3.371, 2.011, 7.53], [1.157, 10.601, 7.606], [3.493, 4.422, 3.013], [10.249, 5.145, 9.713], [6.459, 3.827, 2.596], [0.74, 5.543, 4.12], [0.568, 2.43, 10.262], [4.829, 2.566, 4.936], [4.309, 1.379, 2.662], [3.903, 9.579, 8.432], [8.881, 6.463, 3.929], [4.525, 5.941, 0.468], [9.792, 7.93, 6.446], [9.406, 3.932, 1.598], [8.232, 9.283, 4.035], [8.541, 5.315, 7.155], [8.07, 3.068, 9.466], [10.721, 0.75, 5.156], [7.175, 5.831, 10.698], [7.642, 2.457, 6.369], [6.388, 4.861, 5.282], [10.398, 7.953, 1.391], [2.816, 7.524, 2.369], [5.432, 9.652, 3.267], [8.96, 0.043, 9.582], [0.467, 8.85, 4.222], [1.55, 5.393, 0.952], [8.952, 3.123, 4.114], [9.855, 0.58, 1.744], [0.147, 2.471, 7.46], [5.826, 6.777, 3.179], [0.971, 5.533, 7.41], [5.509, 4.105, 8.111], [4.359, 9.088, 0.644], [0.858, 10.343, 10.319], [2.677, 4.318, 9.142], [1.836, 3.052, 5.27], [9.46, 7.821, 9.424], [1.968, 10.362, 2.16], [6.983, 1.096, 4.055], [1.916, 7.551, 9.645], [1.504, 2.465, 2.266], [7.837, 8.924, 1.236], [5.517, 10.347, 6.174], [2.864, 0.674, 4.871], [6.766, 8.784, 9.003], [5.707, 0.918, 9.241], [4.245, 2.872, 0.275], [3.665, 5.273, 5.803], [4.542, 6.778, 8.263], [7.177, 1.303, 1.243]], "Sn": [[9.693, 9.657, 5.374], [6.86, 3.081, 4.477], [7.481, 1.292, 10.003], [3.053, 2.596, 3.683], [0.939, 0.983, 1.026], [1.698, 1.38, 6.442], [0.766, 3.929, 8.753]], "Zn": [[0.511, 3.842, 1.081], [6.372, 8.476, 4.524], [2.687, 6.214, 8.385], [1.2, 8.509, 2.316], [4.276, 3.52, 6.531], [7.864, 6.216, 5.606], [1.739, 4.963, 5.703], [8.607, 4.533, 10.635], [9.673, 4.789, 3.377], [8.753, 7.86, 2.609], [9.799, 6.473, 7.982], [7.664, 7.701, 10.408], [3.918, 10.488, 1.817], [5.288, 9.722, 9.856], [6.151, 5.554, 1.665], [4.694, 8.054, 2.375], [4.295, 2.85, 9.148], [3.225, 4.456, 0.499], [10.599, 7.012, 4.942], [9.625, 9.593, 0.45], [5.547, 2.475, 1.57], [9.556, 2.315, 5.824], [7.462, 3.861, 7.745], [5.525, 5.645, 9.526], [8.837, 2.155, 2.306], [10.66, 0.786, 8.873], [3.225, 7.404, 0.323], [7.151, 0.572, 6.084], [5.319, 5.91, 6.713], [5.396, 8.518, 7.526], [0.267, 6.872, 10.555], [4.517, 0.447, 7.569], [4.825, 5.364, 4.101], [1.386, 10.574, 3.989]]}}, "structure_relaxed_by_dft": {"cubic_cell_side_angstrom": 10.684, "positions_angstrom": {"Mg": [[8.543, 9.129, 8.224], [4.932, 0.481, 4.439], [1.992, 9.368, 8.898], [2.096, 5.758, 2.758], [7.209, 10.357, 2.563]], "O": [[6.402, 7.491, 6.113], [8.679, 10.479, 6.829], [3.324, 2.018, 7.512], [1.115, 10.521, 7.539], [3.473, 4.411, 2.984], [10.204, 5.123, 9.666], [6.431, 3.815, 2.597], [0.728, 5.516, 4.101], [0.587, 2.426, 10.218], [4.799, 2.564, 4.933], [4.296, 1.37, 2.669], [3.855, 9.552, 8.394], [8.841, 6.449, 3.907], [4.515, 5.907, 0.478], [9.733, 7.912, 6.435], [9.353, 3.908, 1.602], [8.217, 9.262, 4.007], [8.558, 5.263, 7.113], [8.06, 3.04, 9.425], [10.683, 0.769, 5.11], [7.153, 5.811, 10.647], [7.581, 2.436, 6.364], [6.362, 4.848, 5.275], [10.351, 7.899, 1.39], [2.812, 7.488, 2.36], [5.403, 9.612, 3.255], [8.914, 0.032, 9.532], [0.492, 8.811, 4.224], [1.53, 5.382, 0.951], [8.908, 3.109, 4.116], [9.829, 0.57, 1.734], [0.133, 2.452, 7.435], [5.833, 6.752, 3.174], [0.976, 5.52, 7.382], [5.48, 4.088, 8.101], [4.343, 9.036, 0.636], [0.841, 10.292, 10.257], [2.683, 4.312, 9.117], [1.825, 3.039, 5.248], [9.428, 7.81, 9.394], [1.971, 10.313, 2.128], [6.946, 1.081, 4.043], [1.901, 7.513, 9.588], [1.486, 2.452, 2.268], [7.783, 8.899, 1.224], [5.479, 10.292, 6.162], [2.862, 0.652, 4.864], [6.74, 8.772, 8.947], [5.657, 0.94, 9.207], [4.171, 2.806, 0.304], [3.646, 5.283, 5.776], [4.545, 6.773, 8.228], [7.144, 1.287, 1.238]], "Sn": [[9.671, 9.639, 5.352], [6.827, 3.063, 4.475], [7.445, 1.274, 9.953], [3.036, 2.586, 3.668], [0.948, 0.976, 1.003], [1.68, 1.363, 6.408], [0.776, 3.911, 8.718]], "Zn": [[0.499, 3.822, 1.093], [6.388, 8.405, 4.469], [2.699, 6.193, 8.326], [1.198, 8.476, 2.302], [4.248, 3.528, 6.526], [7.854, 6.19, 5.59], [1.722, 4.942, 5.681], [8.575, 4.508, 10.594], [9.627, 4.767, 3.374], [8.721, 7.836, 2.582], [9.784, 6.448, 7.968], [7.618, 7.683, 10.355], [3.921, 10.442, 1.809], [5.253, 9.677, 9.805], [6.148, 5.53, 1.66], [4.682, 8.013, 2.362], [4.276, 2.825, 9.134], [3.21, 4.431, 0.527], [10.55, 6.991, 4.925], [9.594, 9.535, 0.421], [5.527, 2.465, 1.562], [9.503, 2.309, 5.824], [7.434, 3.85, 7.723], [5.509, 5.626, 9.489], [8.802, 2.129, 2.314], [10.587, 0.786, 8.807], [3.215, 7.372, 0.301], [7.117, 0.552, 6.067], [5.315, 5.907, 6.678], [5.365, 8.519, 7.457], [0.279, 6.822, 10.525], [4.479, 0.468, 7.542], [4.812, 5.338, 4.074], [1.385, 10.544, 3.946]]}}, "run_times": ["melt and quench on the learned potential PET-MAD-S 1.6 (with VASP's single points, to correct its pressure), 6 runs (98 to 101 atoms): 1,930 to 4,374 s each on 16 vCPUs (AMD EPYC, Intel Xeon).", "r²SCAN+rVV10 relaxation in VASP, 6 runs (98 to 101 atoms): 591 to 1,671 s each on 16 vCPUs (AMD EPYC, Intel Xeon).", "r²SCAN response to a field in VASP, 4 runs (98 to 101 atoms): 1,346 to 2,432 s each on 16 vCPUs (Intel Xeon).", "r²SCAN+rVV10 force constants in VASP, 4 runs (98 to 101 atoms): 1,159 to 1,903 s each on 16 vCPUs (AMD EPYC, Intel Xeon).", "r²SCAN+rVV10 elastic constants in VASP, 6 runs (98 to 101 atoms): 1,773 to 4,065 s each on 16 vCPUs (AMD EPYC, Intel Xeon).", "HSE06 levels in VASP, 4 runs (98 to 101 atoms): 216 to 334 s each on 16 vCPUs (AMD EPYC, Intel Xeon).", "r²SCAN optical spectrum in VASP, 4 runs (98 to 101 atoms): 1,110 to 1,490 s each on 16 vCPUs (AMD EPYC, Intel Xeon)."]}